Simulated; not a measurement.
{"material": "amorphous CaSiO₃ on 4H-SiC", "family": "amorphous insulators on GaN and silicon carbide", "design": {"channel": "4H-SiC", "host": "Si", "guest": "Ca", "share": 0.5, "nitrogen": 0}, "what": "one periodic stack of amorphous CaSiO₃ and 4H-SiC(0001), with two interfaces", "formula": "Ca21C120H24O75Si141", "method": "Quenched from the melt with the learned potential PET-MAD, and partly relaxed in r²SCAN with the channel's inner planes held. The barriers use this stack's line-up, HSE06 edges for the channel, and dielectric-dependent PBE0 edges for the vibrating glass. The channel is two mirrored halves, whose backs are capped with hydrogen and face each other across a gap.", "check_against_measurements": {"summary": "Barriers for holes were compared with 18 photoemission values from three groups, mostly of simple oxides on GaN. A change of insulator within one group's values was 0.63 eV off, against 1.03 eV for predicting no change, but among the metal oxides alone it was hardly better than predicting no change. Barriers for electrons failed the same check (1.6 eV off, no better than no change), and oxynitrides, the interface's own dipole and the other properties are unchecked.", "properties": {"barrier for holes": {"bar": "missed, with an error in a change of 0.63 eV, where 0.5 was allowed and predicting no change gives 1.03", "least_change_taken_as_resolved": "0.65 eV"}}, "failed": {"barrier for electrons": "an error in a change of 1.63 eV, against a bar of 0.50 and 1.60 for predicting no change"}}, "known_limit": "Against 12 measured cases on GaN and SiC, ten of this method's conduction edges were within about 0.8 eV, as often high as low. MgO's was about 3 eV too low, and that of an oxide of Al and Ti 1.5 eV too high. So a change in the barrier for electrons between insulators was no better than predicting none.", "caveats": ["By our own rule, a cell is partly crystallised if its cations' strongest Bragg peak is over half a perfect crystal's. Glassy ones have 0.15 to 0.4 of it, and some lie between.", "The hybrid's gaps of these glasses can miss those of real films by about 2 eV either way. Silica's is 9.9 eV against a measured 8.9 (Afanas'ev and Stesmans, 2000), and MgO's barriers on GaN are 2.3 eV for holes and 0.1 for electrons, against a measured 1.2 and 2.8 (Supardan and colleagues, 2019)."], "against_photoemission": "This very pair wasn't compared. In the check's SiO₂ on 4H-SiC, the insulator's conduction edge over the channel's valence edge is 0.13 eV above one group's measured value, and the barrier for holes is 0.88 eV above one group's measured value. This design may miss by another amount.", "quench_ps": 13.8, "partly_crystallised": false, "strongest_bragg_peak_of_the_cations": 0.253, "barriers_ev": {"electrons": 1.002, "holes": 3.208}, "r2scan_gap_at_one_k_point_ev": 2.34, "largest_force_left_ev_angstrom": 0.12, "structure_from_learned_potential": {"lattice_angstrom": [[9.228, 5.328, 0.0], [-9.228, 5.328, 0.0], [0.0, 0.0, 46.454]], "sites_fractional": [["Si", 0.0012, 0.5063, 0.5881], ["Si", 0.1665, 0.8424, 0.5906], ["Si", 0.0035, 0.0064, 0.5913], ["Si", 0.1663, 0.3397, 0.5893], ["Si", 0.3338, 0.676, 0.5925], ["Si", 0.3371, 0.1722, 0.5889], ["Si", 0.5021, 0.5089, 0.5926], ["Si", 0.6706, 0.8436, 0.591], ["Si", 0.4997, 0.0051, 0.5881], ["Si", 0.6665, 0.3369, 0.5882], ["Si", 0.8335, 0.6726, 0.5913], ["Si", 0.8357, 0.1724, 0.5893], ["C", 0.1674, 0.6728, 0.5769], ["C", 0.3344, 0.006, 0.5754], ["C", 0.1705, 0.174, 0.5772], ["C", 0.3346, 0.507, 0.5784], ["C", 0.5004, 0.8382, 0.577], ["C", 0.5016, 0.3415, 0.5766], ["C", 0.6665, 0.6725, 0.5776], ["C", 0.8374, 0.0076, 0.5766], ["C", 0.6687, 0.1708, 0.5758], ["C", 0.8332, 0.5041, 0.5767], ["C", 0.999, 0.8384, 0.5766], ["C", 0.001, 0.3388, 0.5754], ["Si", 0.1671, 0.6679, 0.5361], ["Si", 0.333, 0.0006, 0.5353], ["Si", 0.1672, 0.1676, 0.5359], ["Si", 0.334, 0.5017, 0.5366], ["Si", 0.4997, 0.8336, 0.5361], ["Si", 0.5001, 0.3353, 0.5357], ["Si", 0.6664, 0.6676, 0.5366], ["Si", 0.834, 0.0008, 0.536], ["Si", 0.6671, 0.1669, 0.5352], ["Si", 0.8334, 0.5011, 0.5357], ["Si", 0.9993, 0.8341, 0.5362], ["Si", 0.0002, 0.334, 0.5352], ["C", 0.1667, 0.5, 0.5223], ["C", 0.3333, 0.8333, 0.5223], ["C", 0.1667, 1.0, 0.5223], ["C", 0.3333, 0.3333, 0.5223], ["C", 0.5, 0.6667, 0.5223], ["C", 0.5, 0.1667, 0.5223], ["C", 0.6667, 0.5, 0.5223], ["C", 0.8333, 0.8333, 0.5223], ["C", 0.6667, 1.0, 0.5223], ["C", 0.8333, 0.3333, 0.5223], ["C", 0.0, 0.6667, 0.5223], ["C", 0.0, 0.1667, 0.5223], ["Si", 0.1667, 0.5, 0.4815], ["Si", 0.3333, 0.8333, 0.4815], ["Si", 0.1667, 1.0, 0.4815], ["Si", 0.3333, 0.3333, 0.4815], ["Si", 0.5, 0.6667, 0.4815], ["Si", 0.5, 0.1667, 0.4815], ["Si", 0.6667, 0.5, 0.4815], ["Si", 0.8333, 0.8333, 0.4815], ["Si", 0.6667, 1.0, 0.4815], ["Si", 0.8333, 0.3333, 0.4815], ["Si", 0.0, 0.6667, 0.4815], ["Si", 0.0, 0.1667, 0.4815], ["C", 0.1667, 0.6667, 0.4679], ["C", 0.3333, 0.0, 0.4679], ["C", 0.1667, 0.1667, 0.4679], ["C", 0.3333, 0.5, 0.4679], ["C", 0.5, 0.8333, 0.4679], ["C", 0.5, 0.3333, 0.4679], ["C", 0.6667, 0.6667, 0.4679], ["C", 0.8333, 0.0, 0.4679], ["C", 0.6667, 0.1667, 0.4679], ["C", 0.8333, 0.5, 0.4679], ["C", 0.0, 0.8333, 0.4679], ["C", 0.0, 0.3333, 0.4679], ["Si", 0.1667, 0.6667, 0.4273], ["Si", 0.3333, 0.0, 0.4273], ["Si", 0.1667, 0.1667, 0.4273], ["Si", 0.3333, 0.5, 0.4273], ["Si", 0.5, 0.8333, 0.4273], ["Si", 0.5, 0.3333, 0.4273], ["Si", 0.6667, 0.6667, 0.4273], ["Si", 0.8333, 0.0, 0.4273], ["Si", 0.6667, 0.1667, 0.4273], ["Si", 0.8333, 0.5, 0.4273], ["Si", 0.0, 0.8333, 0.4273], ["Si", 0.0, 0.3333, 0.4273], ["C", 1.0, 0.5, 0.4139], ["C", 0.1667, 0.8333, 0.4139], ["C", 0.0, 0.0, 0.4139], ["C", 0.1667, 0.3333, 0.4139], ["C", 0.3333, 0.6667, 0.4139], ["C", 0.3333, 0.1667, 0.4139], ["C", 0.5, 0.5, 0.4139], ["C", 0.6667, 0.8333, 0.4139], ["C", 0.5, 1.0, 0.4139], ["C", 0.6667, 0.3333, 0.4139], ["C", 0.8333, 0.6667, 0.4139], ["C", 0.8333, 0.1667, 0.4139], ["Si", 1.0, 0.5, 0.3731], ["Si", 0.1667, 0.8333, 0.3731], ["Si", 0.0, 0.0, 0.3731], ["Si", 0.1667, 0.3333, 0.3731], ["Si", 0.3333, 0.6667, 0.3731], ["Si", 0.3333, 0.1667, 0.3731], ["Si", 0.5, 0.5, 0.3731], ["Si", 0.6667, 0.8333, 0.3731], ["Si", 0.5, 1.0, 0.3731], ["Si", 0.6667, 0.3333, 0.3731], ["Si", 0.8333, 0.6667, 0.3731], ["Si", 0.8333, 0.1667, 0.3731], ["C", 0.1667, 0.6667, 0.3595], ["C", 0.3333, 0.0, 0.3595], ["C", 0.1667, 0.1667, 0.3595], ["C", 0.3333, 0.5, 0.3595], ["C", 0.5, 0.8333, 0.3595], ["C", 0.5, 0.3333, 0.3595], ["C", 0.6667, 0.6667, 0.3595], ["C", 0.8333, 0.0, 0.3595], ["C", 0.6667, 0.1667, 0.3595], ["C", 0.8333, 0.5, 0.3595], ["C", 0.0, 0.8333, 0.3595], ["C", 0.0, 0.3333, 0.3595], ["H", 0.1667, 0.6667, 0.3365], ["H", 0.3333, 0.0, 0.3365], ["H", 0.1667, 0.1667, 0.3365], ["H", 0.3333, 0.5, 0.3365], ["H", 0.5, 0.8333, 0.3365], ["H", 0.5, 0.3333, 0.3365], ["H", 0.6667, 0.6667, 0.3365], ["H", 0.8333, 0.0, 0.3365], ["H", 0.6667, 0.1667, 0.3365], ["H", 0.8333, 0.5, 0.3365], ["H", 0.0, 0.8333, 0.3365], ["H", 0.0, 0.3333, 0.3365], ["Si", 0.997, 0.4988, 0.9988], ["Si", 0.1668, 0.8359, 0.0005], ["Si", 0.0041, 0.0014, 0.9995], ["Si", 0.1609, 0.3283, 0.0003], ["Si", 0.3321, 0.6626, 0.9996], ["Si", 0.3322, 0.1682, 0.0006], ["Si", 0.4967, 0.5042, 0.9982], ["Si", 0.6667, 0.8384, 0.9982], ["Si", 0.5013, 0.0021, 0.0009], ["Si", 0.6664, 0.3343, 0.0005], ["Si", 0.83, 0.6689, 0.9988], ["Si", 0.8333, 0.1702, 0.9997], ["C", 0.1665, 0.6676, 0.0122], ["C", 0.3344, 0.0017, 0.0137], ["C", 0.1669, 0.1652, 0.0146], ["C", 0.3311, 0.4982, 0.0135], ["C", 0.4974, 0.8333, 0.013], ["C", 0.4995, 0.3372, 0.012], ["C", 0.6634, 0.6686, 0.0126], ["C", 0.8367, 0.0038, 0.0121], ["C", 0.6665, 0.1677, 0.0143], ["C", 0.8315, 0.5016, 0.013], ["C", 0.9993, 0.8332, 0.0135], ["C", 0.9968, 0.3343, 0.014], ["Si", 0.1666, 0.6667, 0.0537], ["Si", 0.3333, 0.0001, 0.0544], ["Si", 0.1664, 0.1661, 0.0545], ["Si", 0.3335, 0.5, 0.054], ["Si", 0.4995, 0.833, 0.0539], ["Si", 0.4999, 0.3347, 0.0538], ["Si", 0.6657, 0.6668, 0.0535], ["Si", 0.8344, 0.0009, 0.0535], ["Si", 0.6671, 0.167, 0.0546], ["Si", 0.8331, 0.5003, 0.0538], ["Si", 0.9997, 0.8332, 0.0541], ["Si", 0.999, 0.3333, 0.0541], ["C", 0.1667, 0.5, 0.0676], ["C", 0.3333, 0.8333, 0.0676], ["C", 0.1667, 1.0, 0.0676], ["C", 0.3333, 0.3333, 0.0676], ["C", 0.5, 0.6667, 0.0676], ["C", 0.5, 0.1667, 0.0676], ["C", 0.6667, 0.5, 0.0676], ["C", 0.8333, 0.8333, 0.0676], ["C", 0.6667, 1.0, 0.0676], ["C", 0.8333, 0.3333, 0.0676], ["C", 0.0, 0.6667, 0.0676], ["C", 0.0, 0.1667, 0.0676], ["Si", 0.1667, 0.5, 0.1084], ["Si", 0.3333, 0.8333, 0.1084], ["Si", 0.1667, 1.0, 0.1084], ["Si", 0.3333, 0.3333, 0.1084], ["Si", 0.5, 0.6667, 0.1084], ["Si", 0.5, 0.1667, 0.1084], ["Si", 0.6667, 0.5, 0.1084], ["Si", 0.8333, 0.8333, 0.1084], ["Si", 0.6667, 1.0, 0.1084], ["Si", 0.8333, 0.3333, 0.1084], ["Si", 0.0, 0.6667, 0.1084], ["Si", 0.0, 0.1667, 0.1084], ["C", 0.1667, 0.6667, 0.122], ["C", 0.3333, 0.0, 0.122], ["C", 0.1667, 0.1667, 0.122], ["C", 0.3333, 0.5, 0.122], ["C", 0.5, 0.8333, 0.122], ["C", 0.5, 0.3333, 0.122], ["C", 0.6667, 0.6667, 0.122], ["C", 0.8333, 0.0, 0.122], ["C", 0.6667, 0.1667, 0.122], ["C", 0.8333, 0.5, 0.122], ["C", 0.0, 0.8333, 0.122], ["C", 0.0, 0.3333, 0.122], ["Si", 0.1667, 0.6667, 0.1626], ["Si", 0.3333, 0.0, 0.1626], ["Si", 0.1667, 0.1667, 0.1626], ["Si", 0.3333, 0.5, 0.1626], ["Si", 0.5, 0.8333, 0.1626], ["Si", 0.5, 0.3333, 0.1626], ["Si", 0.6667, 0.6667, 0.1626], ["Si", 0.8333, 0.0, 0.1626], ["Si", 0.6667, 0.1667, 0.1626], ["Si", 0.8333, 0.5, 0.1626], ["Si", 0.0, 0.8333, 0.1626], ["Si", 0.0, 0.3333, 0.1626], ["C", 1.0, 0.5, 0.176], ["C", 0.1667, 0.8333, 0.176], ["C", 0.0, 0.0, 0.176], ["C", 0.1667, 0.3333, 0.176], ["C", 0.3333, 0.6667, 0.176], ["C", 0.3333, 0.1667, 0.176], ["C", 0.5, 0.5, 0.176], ["C", 0.6667, 0.8333, 0.176], ["C", 0.5, 1.0, 0.176], ["C", 0.6667, 0.3333, 0.176], ["C", 0.8333, 0.6667, 0.176], ["C", 0.8333, 0.1667, 0.176], ["Si", 1.0, 0.5, 0.2168], ["Si", 0.1667, 0.8333, 0.2168], ["Si", 0.0, 0.0, 0.2168], ["Si", 0.1667, 0.3333, 0.2168], ["Si", 0.3333, 0.6667, 0.2168], ["Si", 0.3333, 0.1667, 0.2168], ["Si", 0.5, 0.5, 0.2168], ["Si", 0.6667, 0.8333, 0.2168], ["Si", 0.5, 1.0, 0.2168], ["Si", 0.6667, 0.3333, 0.2168], ["Si", 0.8333, 0.6667, 0.2168], ["Si", 0.8333, 0.1667, 0.2168], ["C", 0.1667, 0.6667, 0.2304], ["C", 0.3333, 0.0, 0.2304], ["C", 0.1667, 0.1667, 0.2304], ["C", 0.3333, 0.5, 0.2304], ["C", 0.5, 0.8333, 0.2304], ["C", 0.5, 0.3333, 0.2304], ["C", 0.6667, 0.6667, 0.2304], ["C", 0.8333, 0.0, 0.2304], ["C", 0.6667, 0.1667, 0.2304], ["C", 0.8333, 0.5, 0.2304], ["C", 0.0, 0.8333, 0.2304], ["C", 0.0, 0.3333, 0.2304], ["H", 0.1667, 0.6667, 0.2534], ["H", 0.3333, 0.0, 0.2534], ["H", 0.1667, 0.1667, 0.2534], ["H", 0.3333, 0.5, 0.2534], ["H", 0.5, 0.8333, 0.2534], ["H", 0.5, 0.3333, 0.2534], ["H", 0.6667, 0.6667, 0.2534], ["H", 0.8333, 0.0, 0.2534], ["H", 0.6667, 0.1667, 0.2534], ["H", 0.8333, 0.5, 0.2534], ["H", 0.0, 0.8333, 0.2534], ["H", 0.0, 0.3333, 0.2534], ["Ca", 0.5142, 0.8583, 0.6556], ["Si", 0.2312, 0.7557, 0.7196], ["Si", 0.404, 0.5753, 0.8001], ["O", 0.0058, 0.3712, 0.672], ["Ca", 0.7316, 0.7634, 0.9299], ["O", 0.5882, 0.4036, 0.7434], ["Si", 0.8523, 0.523, 0.7992], ["Ca", 0.2959, 0.4089, 0.7252], ["Ca", 0.7862, 0.4863, 0.6589], ["Si", 0.4644, 0.7743, 0.7535], ["O", 0.0307, 0.9989, 0.964], ["O", 0.5534, 0.1984, 0.8378], ["O", 0.139, 0.3372, 0.6256], ["O", 0.9147, 0.8605, 0.714], ["O", 0.9789, 0.427, 0.888], ["O", 0.2718, 0.4387, 0.9206], ["Si", 0.997, 0.3423, 0.6378], ["O", 0.8199, 0.1399, 0.7687], ["O", 0.6139, 0.4961, 0.6806], ["O", 0.5188, 0.0225, 0.9648], ["O", 0.6443, 0.1755, 0.9168], ["O", 0.5701, 0.701, 0.6733], ["O", 0.3602, 0.1759, 0.6251], ["O", 0.4689, 0.5709, 0.8306], ["Si", 0.9169, 0.0625, 0.7756], ["O", 0.3078, 0.7688, 0.7506], ["Ca", 0.213, 0.7214, 0.817], ["O", 0.4327, 0.4698, 0.7765], ["Si", 0.4639, 0.116, 0.8098], ["O", 0.8232, 0.5995, 0.7294], ["O", 0.4238, 0.3338, 0.8822], ["O", 0.4973, 0.5053, 0.6282], ["O", 0.4853, 0.508, 0.9615], ["Si", 0.5033, 0.1714, 0.638], ["Ca", 0.8488, 0.852, 0.654], ["O", 0.1759, 0.8597, 0.9643], ["Ca", 0.2264, 0.118, 0.8749], ["O", 0.8455, 0.8215, 0.8859], ["Si", 0.0127, 0.4237, 0.7057], ["O", 0.8552, 0.1008, 0.8429], ["O", 0.3339, 0.6905, 0.6273], ["Ca", 0.792, 0.2638, 0.8595], ["O", 0.7544, 0.559, 0.9052], ["Ca", 0.1869, 0.188, 0.6582], ["O", 0.8489, 0.4418, 0.7668], ["O", 0.6642, 0.8527, 0.9644], ["O", 0.9893, 0.6848, 0.7977], ["Ca", 0.3929, 0.8347, 0.9295], ["O", 0.8527, 0.2019, 0.6253], ["O", 0.1799, 0.6627, 0.914], ["Ca", 0.0406, 0.3625, 0.933], ["Ca", 0.3156, 0.4829, 0.8731], ["Ca", 0.0156, 0.377, 0.7839], ["O", 0.0088, 0.6908, 0.8792], ["Ca", 0.5456, 0.3605, 0.9222], ["O", 0.2126, 0.6318, 0.8584], ["Si", 0.7555, 0.4138, 0.7371], ["O", 0.9927, 0.4968, 0.9643], ["O", 0.9975, 0.4886, 0.625], ["O", 0.238, 0.5346, 0.7969], ["O", 0.5603, 0.0739, 0.7882], ["O", 0.4945, 0.6894, 0.9181], ["Ca", 0.0783, 0.9226, 0.7961], ["O", 0.5157, 0.172, 0.6715], ["Ca", 0.9815, 0.6544, 0.9352], ["Si", 0.4998, 0.5302, 0.6638], ["O", 0.8285, 0.6756, 0.9643], ["O", 0.7779, 0.6237, 0.8471], ["Si", 0.9571, 0.7321, 0.7124], ["O", 0.6531, 0.2156, 0.7384], ["Si", 0.1794, 0.0106, 0.9504], ["O", 0.5037, 0.0291, 0.6239], ["O", 0.1102, 0.7989, 0.7296], ["O", 0.1416, 0.5972, 0.7037], ["Si", 0.8444, 0.6715, 0.879], ["O", 0.1455, 0.3099, 0.9669], ["O", 0.3216, 0.1517, 0.9649], ["O", 0.1487, 0.2706, 0.8529], ["O", 0.973, 0.0838, 0.6852], ["O", 0.851, 0.4049, 0.7088], ["O", 0.0668, 0.3624, 0.7308], ["Si", 0.662, 0.1695, 0.9505], ["O", 0.3364, 0.6491, 0.9639], ["Si", 0.0963, 0.5984, 0.8837], ["O", 0.0391, 0.0011, 0.8374], ["Si", 0.6554, 0.0965, 0.7601], ["O", 0.305, 0.9739, 0.8129], ["Ca", 0.1591, 0.7046, 0.6547], ["O", 0.6561, 0.3107, 0.9648], ["O", 0.8476, 0.9041, 0.7878], ["Si", 0.3901, 0.5624, 0.9405], ["O", 0.6471, 0.3153, 0.624], ["O", 0.0157, 0.0206, 0.6257], ["O", 0.6821, 0.4952, 0.7968], ["O", 0.4561, 0.6533, 0.7322], ["O", 0.3402, 0.4212, 0.6774], ["Ca", 0.5649, 0.4224, 0.8453], ["Ca", 0.6556, 0.6656, 0.7164], ["O", 0.8799, 0.4198, 0.82], ["Si", 0.5381, 0.4001, 0.7772], ["O", 0.1944, 0.0054, 0.9169], ["Ca", 0.7794, 0.8431, 0.8394], ["O", 0.3359, 0.8611, 0.6948], ["O", 0.1749, 0.857, 0.6246], ["O", 0.5864, 0.9397, 0.7434], ["O", 0.8109, 0.1782, 0.9637], ["O", 0.9651, 0.6989, 0.6793], ["O", 0.4425, 0.2376, 0.7898], ["O", 0.2061, 0.1125, 0.7092], ["O", 0.4923, 0.7442, 0.7866], ["Ca", 0.4153, 0.1002, 0.7123], ["O", 0.0384, 0.1807, 0.7986], ["Si", 0.0199, 0.1441, 0.8353], ["Si", 0.0309, 0.0441, 0.7133], ["O", 0.0142, 0.0843, 0.7467], ["O", 0.8285, 0.6624, 0.6258], ["O", 0.6802, 0.8649, 0.6253]]}, "structure_after_r2scan": {"lattice_angstrom": [[9.228, 5.328, 0.0], [-9.228, 5.328, 0.0], [0.0, 0.0, 46.454]], "sites_fractional": [["Si", 0.0009, 0.5007, 0.5885], ["Si", 0.1658, 0.8372, 0.591], ["Si", 0.0022, 0.0014, 0.591], ["Si", 0.167, 0.3345, 0.5887], ["Si", 0.3338, 0.6703, 0.5921], ["Si", 0.3363, 0.1671, 0.5887], ["Si", 0.501, 0.5029, 0.592], ["Si", 0.6701, 0.8383, 0.5908], ["Si", 0.499, 0.9999, 0.588], ["Si", 0.6644, 0.3308, 0.5883], ["Si", 0.8331, 0.6674, 0.5913], ["Si", 0.8343, 0.1671, 0.5888], ["C", 0.1666, 0.6682, 0.5772], ["C", 0.3335, 0.001, 0.5756], ["C", 0.1699, 0.1689, 0.577], ["C", 0.3343, 0.5025, 0.578], ["C", 0.5003, 0.834, 0.5769], ["C", 0.5008, 0.3367, 0.5765], ["C", 0.6662, 0.6679, 0.5775], ["C", 0.8364, 0.003, 0.5764], ["C", 0.6677, 0.1664, 0.5757], ["C", 0.8327, 0.4989, 0.5772], ["C", 0.9987, 0.8338, 0.5767], ["C", 0.0008, 0.3346, 0.5754], ["Si", 0.1668, 0.667, 0.5362], ["Si", 0.3328, 0.9997, 0.5354], ["Si", 0.1673, 0.1667, 0.5358], ["Si", 0.334, 0.5009, 0.5364], ["Si", 0.4998, 0.833, 0.536], ["Si", 0.5, 0.3344, 0.5357], ["Si", 0.6665, 0.6669, 0.5365], ["Si", 0.8338, 0.0, 0.5359], ["Si", 0.6669, 0.1662, 0.5352], ["Si", 0.8332, 0.5001, 0.5358], ["Si", 0.9993, 0.8332, 0.5363], ["Si", 0.0002, 0.3335, 0.5351], ["C", 0.1667, 0.5, 0.5223], ["C", 0.3333, 0.8333, 0.5223], ["C", 0.1667, 1.0, 0.5223], ["C", 0.3333, 0.3333, 0.5223], ["C", 0.5, 0.6667, 0.5223], ["C", 0.5, 0.1667, 0.5223], ["C", 0.6667, 0.5, 0.5223], ["C", 0.8333, 0.8333, 0.5223], ["C", 0.6667, 1.0, 0.5223], ["C", 0.8333, 0.3333, 0.5223], ["C", 0.0, 0.6667, 0.5223], ["C", 0.0, 0.1667, 0.5223], ["Si", 0.1667, 0.5, 0.4815], ["Si", 0.3333, 0.8333, 0.4815], ["Si", 0.1667, 1.0, 0.4815], ["Si", 0.3333, 0.3333, 0.4815], ["Si", 0.5, 0.6667, 0.4815], ["Si", 0.5, 0.1667, 0.4815], ["Si", 0.6667, 0.5, 0.4815], ["Si", 0.8333, 0.8333, 0.4815], ["Si", 0.6667, 1.0, 0.4815], ["Si", 0.8333, 0.3333, 0.4815], ["Si", 0.0, 0.6667, 0.4815], ["Si", 0.0, 0.1667, 0.4815], ["C", 0.1667, 0.6667, 0.4679], ["C", 0.3333, 0.0, 0.4679], ["C", 0.1667, 0.1667, 0.4679], ["C", 0.3333, 0.5, 0.4679], ["C", 0.5, 0.8333, 0.4679], ["C", 0.5, 0.3333, 0.4679], ["C", 0.6667, 0.6667, 0.4679], ["C", 0.8333, 0.0, 0.4679], ["C", 0.6667, 0.1667, 0.4679], ["C", 0.8333, 0.5, 0.4679], ["C", 0.0, 0.8333, 0.4679], ["C", 0.0, 0.3333, 0.4679], ["Si", 0.1667, 0.6667, 0.4273], ["Si", 0.3333, 0.0, 0.4273], ["Si", 0.1667, 0.1667, 0.4273], ["Si", 0.3333, 0.5, 0.4273], ["Si", 0.5, 0.8333, 0.4273], ["Si", 0.5, 0.3333, 0.4273], ["Si", 0.6667, 0.6667, 0.4273], ["Si", 0.8333, 0.0, 0.4273], ["Si", 0.6667, 0.1667, 0.4273], ["Si", 0.8333, 0.5, 0.4273], ["Si", 0.0, 0.8333, 0.4273], ["Si", 0.0, 0.3333, 0.4273], ["C", 1.0, 0.5, 0.4139], ["C", 0.1667, 0.8333, 0.4139], ["C", 0.0, 0.0, 0.4139], ["C", 0.1667, 0.3333, 0.4139], ["C", 0.3333, 0.6667, 0.4139], ["C", 0.3333, 0.1667, 0.4139], ["C", 0.5, 0.5, 0.4139], ["C", 0.6667, 0.8333, 0.4139], ["C", 0.5, 1.0, 0.4139], ["C", 0.6667, 0.3333, 0.4139], ["C", 0.8333, 0.6667, 0.4139], ["C", 0.8333, 0.1667, 0.4139], ["Si", 1.0, 0.5, 0.3731], ["Si", 0.1667, 0.8333, 0.3731], ["Si", 0.0, 0.0, 0.3731], ["Si", 0.1667, 0.3333, 0.3731], ["Si", 0.3333, 0.6667, 0.3731], ["Si", 0.3333, 0.1667, 0.3731], ["Si", 0.5, 0.5, 0.3731], ["Si", 0.6667, 0.8333, 0.3731], ["Si", 0.5, 1.0, 0.3731], ["Si", 0.6667, 0.3333, 0.3731], ["Si", 0.8333, 0.6667, 0.3731], ["Si", 0.8333, 0.1667, 0.3731], ["C", 0.1667, 0.6667, 0.3595], ["C", 0.3333, 0.0, 0.3595], ["C", 0.1667, 0.1667, 0.3595], ["C", 0.3333, 0.5, 0.3595], ["C", 0.5, 0.8333, 0.3595], ["C", 0.5, 0.3333, 0.3595], ["C", 0.6667, 0.6667, 0.3595], ["C", 0.8333, 0.0, 0.3595], ["C", 0.6667, 0.1667, 0.3595], ["C", 0.8333, 0.5, 0.3595], ["C", 0.0, 0.8333, 0.3595], ["C", 0.0, 0.3333, 0.3595], ["H", 0.1667, 0.6667, 0.3365], ["H", 0.3333, 0.0, 0.3365], ["H", 0.1667, 0.1667, 0.3365], ["H", 0.3333, 0.5, 0.3365], ["H", 0.5, 0.8333, 0.3365], ["H", 0.5, 0.3333, 0.3365], ["H", 0.6667, 0.6667, 0.3365], ["H", 0.8333, 0.0, 0.3365], ["H", 0.6667, 0.1667, 0.3365], ["H", 0.8333, 0.5, 0.3365], ["H", 0.0, 0.8333, 0.3365], ["H", 0.0, 0.3333, 0.3365], ["Si", 0.9974, 0.4974, 0.9989], ["Si", 0.1666, 0.8336, 0.0011], ["Si", 0.0036, 0.9997, 0.0], ["Si", 0.1621, 0.3275, 0.0007], ["Si", 0.3321, 0.6602, 0.9998], ["Si", 0.3316, 0.1657, 0.0006], ["Si", 0.497, 0.5017, 0.9986], ["Si", 0.6667, 0.836, 0.9981], ["Si", 0.5006, 0.9994, 0.0014], ["Si", 0.6659, 0.3313, 0.0003], ["Si", 0.8311, 0.667, 0.9988], ["Si", 0.8331, 0.168, 0.0], ["C", 0.1668, 0.6658, 0.0123], ["C", 0.3344, 0.0002, 0.0139], ["C", 0.1671, 0.1641, 0.0146], ["C", 0.3317, 0.4968, 0.0137], ["C", 0.4974, 0.8311, 0.0129], ["C", 0.4995, 0.3346, 0.0118], ["C", 0.6642, 0.6667, 0.0124], ["C", 0.836, 0.0017, 0.0122], ["C", 0.6662, 0.1659, 0.0144], ["C", 0.8311, 0.4992, 0.0128], ["C", 0.999, 0.8315, 0.0138], ["C", 0.9973, 0.3327, 0.0139], ["Si", 0.1667, 0.6663, 0.0537], ["Si", 0.3333, 0.9998, 0.0544], ["Si", 0.1665, 0.1658, 0.0545], ["Si", 0.3334, 0.4997, 0.0541], ["Si", 0.4993, 0.8324, 0.0539], ["Si", 0.4998, 0.3341, 0.0537], ["Si", 0.6659, 0.6665, 0.0534], ["Si", 0.8343, 0.0005, 0.0536], ["Si", 0.6671, 0.1668, 0.0546], ["Si", 0.8328, 0.4997, 0.0537], ["Si", 0.9995, 0.8328, 0.0541], ["Si", 0.999, 0.333, 0.0541], ["C", 0.1667, 0.5, 0.0676], ["C", 0.3333, 0.8333, 0.0676], ["C", 0.1667, 1.0, 0.0676], ["C", 0.3333, 0.3333, 0.0676], ["C", 0.5, 0.6667, 0.0676], ["C", 0.5, 0.1667, 0.0676], ["C", 0.6667, 0.5, 0.0676], ["C", 0.8333, 0.8333, 0.0676], ["C", 0.6667, 1.0, 0.0676], ["C", 0.8333, 0.3333, 0.0676], ["C", 0.0, 0.6667, 0.0676], ["C", 0.0, 0.1667, 0.0676], ["Si", 0.1667, 0.5, 0.1084], ["Si", 0.3333, 0.8333, 0.1084], ["Si", 0.1667, 1.0, 0.1084], ["Si", 0.3333, 0.3333, 0.1084], ["Si", 0.5, 0.6667, 0.1084], ["Si", 0.5, 0.1667, 0.1084], ["Si", 0.6667, 0.5, 0.1084], ["Si", 0.8333, 0.8333, 0.1084], ["Si", 0.6667, 1.0, 0.1084], ["Si", 0.8333, 0.3333, 0.1084], ["Si", 0.0, 0.6667, 0.1084], ["Si", 0.0, 0.1667, 0.1084], ["C", 0.1667, 0.6667, 0.122], ["C", 0.3333, 0.0, 0.122], ["C", 0.1667, 0.1667, 0.122], ["C", 0.3333, 0.5, 0.122], ["C", 0.5, 0.8333, 0.122], ["C", 0.5, 0.3333, 0.122], ["C", 0.6667, 0.6667, 0.122], ["C", 0.8333, 0.0, 0.122], ["C", 0.6667, 0.1667, 0.122], ["C", 0.8333, 0.5, 0.122], ["C", 0.0, 0.8333, 0.122], ["C", 0.0, 0.3333, 0.122], ["Si", 0.1667, 0.6667, 0.1626], ["Si", 0.3333, 0.0, 0.1626], ["Si", 0.1667, 0.1667, 0.1626], ["Si", 0.3333, 0.5, 0.1626], ["Si", 0.5, 0.8333, 0.1626], ["Si", 0.5, 0.3333, 0.1626], ["Si", 0.6667, 0.6667, 0.1626], ["Si", 0.8333, 0.0, 0.1626], ["Si", 0.6667, 0.1667, 0.1626], ["Si", 0.8333, 0.5, 0.1626], ["Si", 0.0, 0.8333, 0.1626], ["Si", 0.0, 0.3333, 0.1626], ["C", 1.0, 0.5, 0.176], ["C", 0.1667, 0.8333, 0.176], ["C", 0.0, 0.0, 0.176], ["C", 0.1667, 0.3333, 0.176], ["C", 0.3333, 0.6667, 0.176], ["C", 0.3333, 0.1667, 0.176], ["C", 0.5, 0.5, 0.176], ["C", 0.6667, 0.8333, 0.176], ["C", 0.5, 1.0, 0.176], ["C", 0.6667, 0.3333, 0.176], ["C", 0.8333, 0.6667, 0.176], ["C", 0.8333, 0.1667, 0.176], ["Si", 1.0, 0.5, 0.2168], ["Si", 0.1667, 0.8333, 0.2168], ["Si", 0.0, 0.0, 0.2168], ["Si", 0.1667, 0.3333, 0.2168], ["Si", 0.3333, 0.6667, 0.2168], ["Si", 0.3333, 0.1667, 0.2168], ["Si", 0.5, 0.5, 0.2168], ["Si", 0.6667, 0.8333, 0.2168], ["Si", 0.5, 1.0, 0.2168], ["Si", 0.6667, 0.3333, 0.2168], ["Si", 0.8333, 0.6667, 0.2168], ["Si", 0.8333, 0.1667, 0.2168], ["C", 0.1667, 0.6667, 0.2304], ["C", 0.3333, 0.0, 0.2304], ["C", 0.1667, 0.1667, 0.2304], ["C", 0.3333, 0.5, 0.2304], ["C", 0.5, 0.8333, 0.2304], ["C", 0.5, 0.3333, 0.2304], ["C", 0.6667, 0.6667, 0.2304], ["C", 0.8333, 0.0, 0.2304], ["C", 0.6667, 0.1667, 0.2304], ["C", 0.8333, 0.5, 0.2304], ["C", 0.0, 0.8333, 0.2304], ["C", 0.0, 0.3333, 0.2304], ["H", 0.1667, 0.6667, 0.2534], ["H", 0.3333, 0.0, 0.2534], ["H", 0.1667, 0.1667, 0.2534], ["H", 0.3333, 0.5, 0.2534], ["H", 0.5, 0.8333, 0.2534], ["H", 0.5, 0.3333, 0.2534], ["H", 0.6667, 0.6667, 0.2534], ["H", 0.8333, 0.0, 0.2534], ["H", 0.6667, 0.1667, 0.2534], ["H", 0.8333, 0.5, 0.2534], ["H", 0.0, 0.8333, 0.2534], ["H", 0.0, 0.3333, 0.2534], ["Ca", 0.5144, 0.8433, 0.6552], ["Si", 0.2294, 0.7227, 0.7199], ["Si", 0.398, 0.5275, 0.7996], ["O", 0.0106, 0.341, 0.6714], ["Ca", 0.7285, 0.7502, 0.9308], ["O", 0.5878, 0.3629, 0.7423], ["Si", 0.8481, 0.4764, 0.7981], ["Ca", 0.2949, 0.367, 0.7243], ["Ca", 0.7913, 0.4774, 0.657], ["Si", 0.4606, 0.7297, 0.7535], ["O", 0.03, 0.9968, 0.9645], ["O", 0.542, 0.1575, 0.8369], ["O", 0.1413, 0.3281, 0.6248], ["O", 0.9168, 0.8299, 0.7153], ["O", 0.984, 0.4096, 0.888], ["O", 0.2744, 0.4303, 0.9203], ["Si", 0.9987, 0.3299, 0.6371], ["O", 0.8169, 0.0975, 0.7679], ["O", 0.6149, 0.4787, 0.6788], ["O", 0.5178, 0.0171, 0.9652], ["O", 0.6401, 0.1578, 0.9168], ["O", 0.5683, 0.6832, 0.6733], ["O", 0.3579, 0.1673, 0.625], ["O", 0.4597, 0.5249, 0.8305], ["Si", 0.9144, 0.0221, 0.7755], ["O", 0.3042, 0.7247, 0.7506], ["Ca", 0.2167, 0.6816, 0.8141], ["O", 0.4308, 0.4249, 0.7764], ["Si", 0.4601, 0.0735, 0.8084], ["O", 0.8199, 0.5635, 0.7285], ["O", 0.4132, 0.3032, 0.8821], ["O", 0.4942, 0.4946, 0.6275], ["O", 0.4845, 0.5025, 0.9618], ["Si", 0.4991, 0.1601, 0.6381], ["Ca", 0.8462, 0.8419, 0.6533], ["O", 0.1746, 0.8555, 0.965], ["Ca", 0.221, 0.0862, 0.8747], ["O", 0.832, 0.7907, 0.8855], ["Si", 0.0135, 0.3933, 0.7047], ["O", 0.8446, 0.0599, 0.8431], ["O", 0.3348, 0.6809, 0.627], ["Ca", 0.7975, 0.2348, 0.8603], ["O", 0.7458, 0.5324, 0.9061], ["Ca", 0.182, 0.1704, 0.6576], ["O", 0.8484, 0.4034, 0.7652], ["O", 0.6646, 0.848, 0.9642], ["O", 0.9858, 0.6374, 0.7979], ["Ca", 0.4012, 0.8296, 0.9297], ["O", 0.8519, 0.1932, 0.6248], ["O", 0.1846, 0.6564, 0.913], ["Ca", 0.0413, 0.3579, 0.9343], ["Ca", 0.3018, 0.4468, 0.8725], ["Ca", 0.0119, 0.3338, 0.7815], ["O", 0.0004, 0.6664, 0.8797], ["Ca", 0.5306, 0.3434, 0.9235], ["O", 0.2093, 0.6105, 0.8576], ["Si", 0.7546, 0.3767, 0.7357], ["O", 0.9953, 0.4964, 0.9643], ["O", 0.9985, 0.4785, 0.6258], ["O", 0.2317, 0.4847, 0.7963], ["O", 0.5616, 0.0316, 0.7882], ["O", 0.4954, 0.682, 0.9186], ["Ca", 0.068, 0.8737, 0.7981], ["O", 0.505, 0.1537, 0.6716], ["Ca", 0.9887, 0.6554, 0.9352], ["Si", 0.4982, 0.5132, 0.663], ["O", 0.833, 0.673, 0.9642], ["O", 0.7671, 0.5888, 0.8476], ["Si", 0.9571, 0.7005, 0.7131], ["O", 0.6517, 0.1735, 0.7377], ["Si", 0.1758, 0.0037, 0.951], ["O", 0.5021, 0.0194, 0.624], ["O", 0.1074, 0.762, 0.7312], ["O", 0.1393, 0.5674, 0.7031], ["Si", 0.8333, 0.641, 0.8795], ["O", 0.1514, 0.3115, 0.9672], ["O", 0.3196, 0.1462, 0.9647], ["O", 0.1345, 0.2316, 0.8536], ["O", 0.9692, 0.0504, 0.686], ["O", 0.8495, 0.369, 0.7077], ["O", 0.0674, 0.3304, 0.7297], ["Si", 0.6608, 0.162, 0.9506], ["O", 0.3352, 0.643, 0.9638], ["Si", 0.0971, 0.5829, 0.8834], ["O", 0.0309, 0.9624, 0.838], ["Si", 0.6523, 0.0536, 0.7593], ["O", 0.3012, 0.931, 0.8106], ["Ca", 0.1644, 0.6952, 0.6545], ["O", 0.6534, 0.3032, 0.9644], ["O", 0.844, 0.8628, 0.7875], ["Si", 0.3889, 0.5552, 0.9407], ["O", 0.6429, 0.3046, 0.6242], ["O", 0.0119, 0.0125, 0.6255], ["O", 0.6786, 0.4493, 0.7963], ["O", 0.4545, 0.6084, 0.7327], ["O", 0.3405, 0.4001, 0.6768], ["Ca", 0.5587, 0.3825, 0.8458], ["Ca", 0.6583, 0.6408, 0.7151], ["O", 0.8716, 0.3696, 0.8186], ["Si", 0.5368, 0.3563, 0.776], ["O", 0.1821, 0.9888, 0.9176], ["Ca", 0.7651, 0.8046, 0.8392], ["O", 0.3348, 0.8352, 0.6961], ["O", 0.1721, 0.8478, 0.6252], ["O", 0.5836, 0.8943, 0.7436], ["O", 0.8111, 0.1749, 0.9639], ["O", 0.9699, 0.6747, 0.6798], ["O", 0.4403, 0.1914, 0.787], ["O", 0.2063, 0.088, 0.7094], ["O", 0.4843, 0.6983, 0.7868], ["Ca", 0.4144, 0.0746, 0.7126], ["O", 0.0305, 0.1398, 0.7992], ["Si", 0.0094, 0.1035, 0.8356], ["Si", 0.0308, 0.0127, 0.7138], ["O", 0.017, 0.0518, 0.7474], ["O", 0.8287, 0.6559, 0.6259], ["O", 0.6797, 0.8559, 0.6252]]}, "definitions": "The barrier for holes is the channel's valence edge less the insulator's, and that for electrons is the insulator's conduction edge less the channel's. By our own rule, the glass's valence edge passes over one filled level for every 20 anions, which in oxides usually puts it 0.2 to 0.7 eV under the highest, and with nitrogen can put it further. Its conduction edge passes over up to as many empty levels that are spread over fewer than ten atoms.", "run_times": ["r²SCAN and HSE06 on the channel's crystal (8 atoms): 8 s on 16 vCPUs (Intel Xeon).", "melt, quench and vibrations of the glass with PET-MAD, 6 runs (115 atoms): 2,171 to 2,565 s each on 4 vCPUs (AMD EPYC).", "r²SCAN relaxation of the glass in the DFT code, 6 runs (115 atoms): 167 to 772 s each on 16 vCPUs (AMD EPYC, Intel Xeon).", "levels of the glass in the DFT code, once with HSE06 and twice with dielectric-dependent PBE0, 6 runs (115 atoms): 275 to 864 s each on 16 vCPUs (AMD EPYC, Intel Xeon).", "melt and quench of the insulator on the channel with PET-MAD, 10 runs (285 atoms): 817 to 3,492 s each on 16 vCPUs (AMD EPYC, Intel Xeon).", "r²SCAN relaxation of the stack in the DFT code, 10 runs (381 atoms): 195 to 561 s each on 16 vCPUs (AMD EPYC, Intel Xeon)."]}